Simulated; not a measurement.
{"series": "HfO2 with 4 Al on cation sites and 2 anion vacancies, in a cell of 32 formula units, as a (111) film", "what_changes": "the strain", "about": "These values are gathered from the members' own records, and the series may have further members that aren't given here. A pair of members is compared in the methods that have both. The methods disagree on it if two put it in opposite orders, each by more than any stated margin, and it's otherwise too close to tell if one is within that margin. Signs are counted likewise. A percentage is null where the mean size is within the margin. Agreement between methods doesn't show that they're right.", "quantities": [{"quantity": "the monoclinic (P2₁/c) phase's energy over that of the polar phase in the film's named orientation, in meV per formula unit"}, {"quantity": "the tetragonal (P4₂/nmc) phase's energy over that of the polar phase in the film's named orientation, in meV per formula unit"}, {"quantity": "the best-oriented polar phase's energy over that of the polar phase in the film's named orientation, in meV per formula unit"}, {"quantity": "the polar phase's gap, in eV", "methods_and_checks": ["DFT, from structures that the learned potential PET-MAD proposed. Each semilocal functional has its own relaxations, and any other method is a single point on those of r²SCAN+rVV10. A film is a bulk cell, strained from its own composition's stress-free polar phase. The gap counts a defect's level. The nearest checks against measurements follow. The HSE06 gap, against a film of Hf0.5Zr0.5O2: 6% too high on 1 value (mark 10%). This met our marks."], "agreement": {"margin": 0.03, "all methods": {"on_each_pair's_order": {"agree": 1, "disagree": 0}}, "r²SCAN against r²SCAN+rVV10": {"on_each_pair's_order": {"agree": 1, "disagree": 0}, "mean_difference": 0.12, "mean_absolute_difference_as_percent_of_the_mean_size": 2.8}, "PBEsol against r²SCAN+rVV10": {"on_each_pair's_order": {"agree": 1, "disagree": 0}, "mean_difference": -0.49, "mean_absolute_difference_as_percent_of_the_mean_size": 11.4}, "LDA against r²SCAN+rVV10": {"on_each_pair's_order": {"agree": 1, "disagree": 0}, "mean_difference": -0.575, "mean_absolute_difference_as_percent_of_the_mean_size": 13.4}, "HSE06 against r²SCAN+rVV10": {"on_each_pair's_order": {"agree": 1, "disagree": 0}, "mean_difference": 1.16, "mean_absolute_difference_as_percent_of_the_mean_size": 27.1}}}, {"quantity": "the barrier to uniform reversal across the cation planes, in meV per formula unit"}, {"quantity": "the polarisation that reverses across the cation planes, in μC/cm²", "methods_and_checks": ["DFT, from structures that the learned potential PET-MAD proposed. Each semilocal functional has its own relaxations, and any other method is a single point on those of r²SCAN+rVV10. A film is a bulk cell, strained from its own composition's stress-free polar phase. The nearest checks against measurements follow, for r²SCAN+rVV10. The polarisation by the tetragonal route, against spontaneous ones inferred from Y-doped HfO2 films: 12% off on 3 values (mark 20%). This met our marks. That polarisation, against √3 times the remanent one of (111) HfO2 films with Ce, Y or Zr: 2.1 times as large on 5 values (mark 20%); the changes are 46% off; 2 of 2 go the right way. This missed our marks. A remanent value counts only the part of a film that is polar and switches."], "agreement": {"margin": 0.3, "all methods": {"on_each_pair's_order": {"agree": 1, "disagree": 0}}, "r²SCAN against r²SCAN+rVV10": {"on_each_pair's_order": {"agree": 1, "disagree": 0}, "mean_difference": 2.4, "mean_absolute_difference_as_percent_of_the_mean_size": 2.9}, "PBEsol against r²SCAN+rVV10": {"on_each_pair's_order": {"agree": 1, "disagree": 0}, "mean_difference": -0.85, "mean_absolute_difference_as_percent_of_the_mean_size": 1.0}, "LDA against r²SCAN+rVV10": {"on_each_pair's_order": {"agree": 1, "disagree": 0}, "mean_difference": -1.65, "mean_absolute_difference_as_percent_of_the_mean_size": 2.0}}}]}